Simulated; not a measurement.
{"formula": "AlVAsO6", "space_group": "P4_2nm", "property": "refractive index and optical absorption", "method": {"name": "r²SCAN+U by independent particles, moved to HSE06's gap, without excitons, local fields, phonons or spin–orbit coupling", "program": "dft", "known_error": "We have no test on magnets, and in our tests on 54 other crystals with direct gaps over 1.2 eV, it missed the refractive index measured below the gap by 3% on average."}, "notes": ["In a magnet one shift for all transitions is crude, and those within an ion's own shell, which colour many such crystals, are missing.", "The onsets share the error of HSE06's gap. In our tests on seven magnetic oxides of Ti or V, HSE06's gap was 0.9 to 2.2 eV wider than the measured one.", "Coordinates of k are in the reciprocal axes of the conventional cell.", "The remaining notes are on the crystal's structure and ground state.", "r²SCAN+U can choose the wrong magnetic order, or give one to a crystal that really has none.", "A U can give moments to a compound with one d electron that really has none, as it does the metal SrVO₃, and VO₂, whose ions really pair."], "caution": "Some of these results are doubtful; see the notes after them.", "structure": {"cell": {"a": 4.384, "c": 8.632}, "sites": [["Al", "2a", 0, 0, 0], ["V", "2a", 0, 0, 0.3319], ["As", "2a", 0, 0, 0.665], ["O", "4c", 0.1916, 0.1916, 0.8274], ["O", "4c", 0.1938, 0.1938, 0.5048], ["O", "4c", 0.2029, 0.2029, 0.1622]], "relaxed_in": "r²SCAN+U (U = 1 eV on V)", "starting_structure": "a calculated one from the Alexandria database"}, "values": {"refractive_index_at_long_wavelengths": 2.15, "electronic_permittivity": 4.61, "refractive_index_at_589_nm": 2.22, "refractive_index_at_589_nm_by_polarisation": {"across c": 2.17, "along c": 2.31}, "birefringence_at_long_wavelengths": 0.132, "birefringence_at_589_nm": 0.146, "abbe_number": 21, "onset_of_direct_absorption_at_1_per_μm_eV": 3.44, "onset_above_band_gap_eV": 0.42, "onset_of_direct_absorption_at_10_per_μm_eV": 4.2, "direct_absorption_at_589_nm_per_μm": 0, "efficiency_of_an_ideal_solar_cell_0.5_μm_thick_by_direct_absorption_percent": 0.8}, "ground_state": {"method": "r²SCAN+U", "program": "dft", "energy_above_hull_meV_per_atom": 0, "magnetic_order": "antiferromagnetic"}, "notes_on_the_results": {"notes": ["Every transition is moved up by 1.62 eV, which makes the least direct gap 3.43 eV, as in HSE06. The band gap in HSE06 is 3.02 eV, and without phonons nothing is absorbed between the two.", "The transition across r²SCAN+U's least direct gap, at a point near k = (0.36, 0.36, 0.5), is forbidden or nearly so: its Kane energy 2|p|²/m is under 0.01 eV. No transition at that point up to 3.0 eV higher has a mean Kane energy of 1 eV.", "Some polarisation reaches 1 per μm at 3.44 eV, but from 3.61 to 3.82 eV none does, and only at 3.92 eV do they all. By axis, it is first reached at 3.44 eV across c and 3.92 eV along c. In between, the strongest absorption falls back to 0.43 per μm, at 3.70 eV.", "Up to 10 eV, the mean ε₂, smoothed, has peaks of 5.5 at 5.1 eV, 3.0 at 7.1 eV and 4.8 at 8.0 eV.", "Sunlight (AM1.5G) offers 1.7 mA/cm² above the band gap of 3.02 eV, of which a film 500 nm thick on a mirror, with no reflection at its front, absorbs 0.3 by direct transitions. With only the radiative loss of a perfect absorber with that gap, a film's efficiency would be 0.8%. With so indirect a gap a real film also absorbs with a phonon's help, as silicon does, and could be far more efficient.", "A weaker band lies below the main absorption, and the onset at 1 per μm may be either's."]}, "run_times": {"this_property": ["HSE06 single point with band energies (18 atoms, 75 k-points, bands at 8 k-points, spin-polarised): 62 s on 16 vCPUs (AMD EPYC).", "r²SCAN+U single point with independent-particle optics, 2 runs (18 atoms, 216 k-points, spin-polarised): 52 s (1 k-point for the optics, 34 empty bands) and 5.6 min (53 empty bands) on 16 vCPUs (AMD EPYC).", "Together these used 2.0 vCPU-hours."]}}